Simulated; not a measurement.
{"formula": "Cr4As3", "space_group": "Cm", "property": "Bader charges", "method": {"name": "r²SCAN, with Bader's analysis of the density", "program": "our DFT code", "known_error": "In our tests on over 100 crystals, our DFT code's and VASP's mean charges of an element differed by 0.01 e in the median, and by about 0.3 e at most, in perchlorates, where our DFT code's match a calculation with all the electrons."}, "notes": ["Sites are numbered by element in the order of the structure's list, and are given only where an element's atoms differ by 0.05 e or more.", "A Bader charge is not an oxidation state: in a salt it's usually smaller, and in an alloy it also counts how the atoms share the space.", "Our own script averages the atoms' charges, and gives any maximum of the density on a bond between two like atoms of a non-metal or metalloid to those atoms.", "Electrons between the atoms, as in an electride, count as an atom's unless the density has a maximum there.", "The remaining notes are on the crystal's structure and ground state.", "r²SCAN puts the magnetic metals Cr, Fe and Co too low in energy beside many of their compounds, so one that has been made can seem unstable, most of all where that element is among its competing phases.", "r²SCAN can give a metal moments that are too large, or that the real one lacks, and can choose the wrong order.", "r²SCAN's large moments on Cr made several metals' volumes over 5% too large in our tests."], "caution": "The crystal's structure or ground state is in some doubt; see the notes after the results.", "structure": {"cell": {"a": 13.219, "b": 3.666, "c": 9.671, "beta": 103.64}, "sites": [["Cr", "2a", 0, 0, 0], ["Cr", "2a", 0.0008, 0, 0.5097], ["Cr", "2a", 0.223, 0, 0.654], ["Cr", "2a", 0.3509, 0, 0.0442], ["Cr", "2a", 0.4364, 0, 0.7728], ["Cr", "2a", 0.5667, 0, 0.214], ["Cr", "2a", 0.6565, 0, 0.9545], ["Cr", "2a", 0.7757, 0, 0.3352], ["As", "2a", 0.0716, 0, 0.7779], ["As", "2a", 0.1889, 0, 0.1516], ["As", "2a", 0.3605, 0, 0.5064], ["As", "2a", 0.6364, 0, 0.4847], ["As", "2a", 0.8137, 0, 0.8389], ["As", "2a", 0.936, 0, 0.2311]], "relaxed_in": "r²SCAN", "starting_structure": "a measured one from the Crystallography Open Database"}, "values": {"mean_charges_e": {"Cr": 0.85, "As": -1.14}, "charges_of_unlike_sites_e": {"Cr1": 0.57, "Cr2": 0.99, "Cr3": 1.0, "Cr4": 0.81, "Cr5": 0.83, "Cr6": 0.8, "Cr7": 0.84, "Cr8": 0.98, "As1": -1.18, "As2": -1.26, "As3": -1.03, "As4": -1.0, "As5": -1.25, "As6": -1.11}, "mean_basin_volumes_Å3": {"Cr": 11.7, "As": 22.3}}, "ground_state": {"method": "r²SCAN", "program": "our DFT code", "energy_above_hull_meV_per_atom": 40, "magnetic_order": "antiferromagnetic"}, "notes_on_the_results": {"notes": ["The remaining notes are on the crystal's structure and ground state.", "Its volume ends 7% larger than in the measured structure from which it began, which is beyond the usual error.", "Against the structure on which the magnetic orders were first compared, the lowest one's relaxation strains the crystal by up to 3.5% and shifts atoms by up to 0.11 Å."]}, "run_times": {"this_property": ["Our DFT code, r²SCAN single point with Bader charges (28 atoms, 216 k-points, spin-polarised): 3.1 min on 16 vCPUs (AMD EPYC)."]}}